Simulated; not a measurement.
{"formula": "BaSr3In", "space_group": "P2_1/c", "property": "vacancy", "of": {"defect": "Sr vacancy", "charge": 0}, "method": {"name": "r²SCAN supercell, relaxed in a fixed cell", "program": "dft", "known_error": "In 25 pure metals the vacancy's energy was 0.3 eV from the measured one on average and up to 1.1 eV off; no alloy or metallic compound was checked, and of magnetic compounds only two oxides, whose O vacancies were 0.3 and 0.9 eV too high."}, "notes": ["An element's sites are numbered in the order in which the structure lists them."], "caution": "The crystal's structure or ground state is in some doubt; see the notes after the results.", "structure": {"cell": {"a": 9.284, "b": 9.193, "c": 11.897, "beta": 102.64}, "sites": [["Ba", "4e", 0.2116, 0.0208, 0.138], ["Sr", "4e", 0.0967, 0.6406, 0.9143], ["Sr", "4e", 0.2706, 0.529, 0.2524], ["Sr", "4e", 0.4356, 0.2039, 0.4722], ["In", "4e", 0.0704, 0.2597, 0.8647]], "relaxed_in": "r²SCAN", "starting_structure": "a calculated one from the Alexandria database"}, "values": {"formation_energy_with_its_atom_put_in_its_element_eV": null, "element_as": null, "change_of_net_moment_muB": null}, "ground_state": {"method": "r²SCAN", "program": "dft", "energy_above_hull_meV_per_atom": 42, "magnetic_order": "ferromagnetic", "kind_of_order_is_decided_in_this_method": false}, "notes_on_the_results": {"notes": ["Its energy isn't settled. Its run on the final, finer k-points didn't finish, which leaves only its energy on the relaxation's. In a supercell of 60 atoms that repeats every 9.3 Å, the calculation gave 0.60 eV for the vacancy on Sr3, against fcc Sr (space group Fm-3m, ferromagnetic in r²SCAN, unlike the real metal; the moments lower that metal by about 8 meV per Sr atom). The cell's net moment changed by −6.06 μB. A lone vacancy's energy in this crystal may be very different, so nothing here counts as a value. A learned potential (PET-OMat) gave DFT its first guess.", "The remaining notes are on the crystal's structure and ground state.", "The magnetic order is undecided, since a rougher run with opposed spins, which are slight within the atomic spheres, ended near or below parallel spins and wasn't followed up. DFT often gives a metal weak moments that the real one lacks, so this one's may not be real."]}, "run_times": {"this_property": ["The learned potential PET-OMat, relaxations of a supercell with a vacancy (59 atoms, 3 defect positions): 97 s on 16 vCPUs (AMD EPYC).", "r²SCAN relaxation in a fixed cell, 7 runs (6 k-points, spin-polarised): from 16 min (60 atoms, 7 steps) to 64 min (59 atoms, 18 steps) on 16 vCPUs, summing to 4.8 h.", "r²SCAN single point, 6 runs (spin-polarised): from 71 s (20 atoms, 18 k-points) to 20 min (59 atoms, 6 k-points) on 16 vCPUs (Intel Xeon), summing to 59 min.", "r²SCAN single point, 4 runs (59 atoms, 60 k-points, spin-polarised): 37 to 59 min each on 32 vCPUs (Intel Xeon), summing to 3.4 h.", "r²SCAN single point, unfinished (59 atoms, 60 k-points, spin-polarised): 5.0 h on 32 vCPUs (Intel Xeon).", "Together these used 362 vCPU-hours.", "Its runs, timed or not, include those on the perfect crystal, but not any shared ones behind its element's energy."]}}